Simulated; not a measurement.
{"formula": "YHf2Cu4Si4", "space_group": "Immm", "property": "relaxed structure and formation energy", "method": {"name": "r²SCAN", "program": "dft", "known_error": "On alloys and other crystals with few anions or none in our tests, it missed measured formation enthalpies by 0.05 eV per atom and volumes by 1.5% on average. Its competing phases and elements may have used any of our builds. Put on one zero, their energies agreed within 0.13 meV per atom in nine of ten, but about one magnetic run in fifty ended in another state."}, "notes": ["A learned potential took the relaxation's first steps, and DFT finished it. No distortion of lower symmetry was looked for, except any that an order of spins or orbitals brings, so the crystal may be unstable against one.", "The values with spin–orbit coupling rest on a further run, with no atom moved. All the others leave it out.", "The hull is built from a list of measured and predicted phases of these elements, in the same method. Most of those were relaxed by a learned potential and then loosely by DFT, which in a few left the potential's cell as it was.", "In our tests the cohesive energies of 22 transition metals missed by 0.4 eV per atom on average, and a compound carries its elements' errors in proportion.", "The states at the Fermi level are averaged over about 0.1 eV.", "A label such as Si1 counts that element's sites, in the structure's order.", "The formation energy is relative to hcp Y (ferromagnetic in r²SCAN, unlike the real metal; the moments lower that metal by about 40 meV per Y atom), hcp Hf, fcc Cu and diamond Si.", "Our list of phases has no other structure of this formula, so none was compared."], "structure": {"cell": {"a": 3.923, "b": 6.514, "c": 13.085}, "sites": [["Y", "2a", 0, 0, 0], ["Hf", "4j", 0.5, 0, 0.376], ["Cu", "8l", 0, 0.3071, 0.328], ["Si", "4h", 0, 0.1822, 0.5], ["Si", "4i", 0, 0, 0.2206]], "relaxed_in": "r²SCAN", "before_relaxation": {"source": "a calculated one from the Open Quantum Materials Database", "space_group": "Immm", "cell": {"a": 3.932, "b": 6.505, "c": 13.128}, "sites": [["Y", "2a", 0, 0, 0], ["Hf", "4j", 0.5, 0, 0.3761], ["Cu", "8l", 0, 0.3067, 0.3288], ["Si", "4h", 0, 0.1825, 0.5], ["Si", "4i", 0, 0, 0.2203]]}}, "values": {"formation_energy_eV_per_atom": -0.584, "energy_above_hull_meV_per_atom": 52, "cohesive_energy_eV_per_atom": 5.23, "band_gap_eV": 0.0, "states_at_fermi_level_per_eV_per_atom": 0.38, "unenhanced_sommerfeld_coefficient_mJ_per_K2_per_mol_of_atoms": 0.89, "density_g_per_cm3": 8.07, "volume_Å3_per_atom": 15.2, "magnetic_order": "none", "formation_energy_with_spin_orbit_eV_per_atom": -0.583, "band_gap_with_spin_orbit_eV": 0.0, "states_at_fermi_level_with_spin_orbit_per_eV_per_atom": 0.38, "dimensions_of_bonding": 3, "is_polar": false, "nearest_neighbours_Å": {"Si–Si": 2.37, "Cu–Si": 2.39, "Hf–Si": 2.81, "Y–Si": 2.85}, "neighbours": {"Y": "6 Si (4 at 2.85 and 2 at 2.89 Å), 8 Cu at 3.24 Å and 4 Hf at 3.64 Å", "Hf": "6 Si (4 at 2.81 and 2 at 2.82 Å), 6 Cu (4 at 2.87 and 2 at 2.95 Å), 1 Hf at 3.25 Å and 2 Y at 3.64 Å [2 more Si at 3.49 Å]", "Cu": "4 Si (1 at 2.39, 2 at 2.41 and 1 at 2.44 Å), 3 Cu (1 at 2.51 and 2 at 2.93 Å), 3 Hf (2 at 2.87 and 1 at 2.95 Å) and 2 Y at 3.24 Å", "Si1": "1 Si at 2.37 Å, 2 Cu at 2.39 Å, 4 Hf at 2.81 Å and 2 Y at 2.85 Å", "Si2": "6 Cu (4 at 2.41 and 2 at 2.44 Å), 2 Hf at 2.82 Å and 1 Y at 2.89 Å"}, "shortest_distances_of_other_pairs_Å": {"Y–Y": 3.92}, "lowest_mixture_of_other_formulas": [{"formula": "HfCuSi", "space_group": "Pnma", "share_of_atoms": 0.545, "formation_energy_eV_per_atom": -0.64, "structure_is_from": "the Materials Project"}, {"formula": "YCu2Si2", "space_group": "I4/mmm", "share_of_atoms": 0.455, "formation_energy_eV_per_atom": -0.632, "structure_is_from": "the Materials Project"}], "energy_above_that_mixture_meV_per_atom": 52}, "notes_on_the_results": {"notes": ["No lower state came from starting with parallel or opposed spins."]}, "run_times": {"relaxation_and_ground_state": ["The learned potential PET-MAD, first guess at the structure, which DFT may not use (11 atoms): 14 s on 4 vCPUs (AMD EPYC).", "r²SCAN single point, 7 runs (11 atoms): from 15 s (192 k-points, light settings) to 45 s (192 k-points, spin-polarised, light settings) on 4 vCPUs (Intel Xeon), summing to 3.6 min.", "r²SCAN single point, 4 runs (22 atoms, 96 k-points, spin-polarised, light settings): 12 to 38 s each on 16 vCPUs, summing to 85 s.", "r²SCAN relaxation (11 atoms, 240 k-points, 5 steps): 14 s on 16 vCPUs (Intel Xeon).", "r²SCAN single point with band energies (11 atoms, 240 k-points, bands at 210 k-points): 21 s on 16 vCPUs (Intel Xeon).", "r²SCAN single point with density of states (11 atoms, 135 k-points, 1,080-point k-mesh for the density of states): 8 s on 16 vCPUs (AMD EPYC).", "r²SCAN+SOC single point with density of states (11 atoms, 135 k-points, 1,080-point k-mesh for the density of states): 41 s on 16 vCPUs (Intel Xeon).", "Together these used 60 vCPU-minutes."]}}